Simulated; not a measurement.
{"formula": "LiMg2MnO4", "space_group": "I-4m2", "property": "magnetocrystalline anisotropy and orbital moments", "method": {"name": "r²SCAN with spin–orbit coupling, by second variation with a local stand-in for r²SCAN's exchange–correlation kernel in the spins' response", "program": "dft", "known_error": "On 20 ferromagnetic metals in our tests, given their measured structures and orders, it had the measured easy direction for 15 and the anisotropy constant within a factor of two for 10, but another order can reverse its sign."}, "notes": ["These values belong to the calculated collinear order, which may well not be the real one, and another order would have others.", "The finest k-mesh has 4,800 points, with 52 empty bands and a smearing of 0.1 eV.", "An element's sites are numbered as they come in the structure.", "The remaining notes are on the crystal's structure and ground state.", "r²SCAN+U can choose the wrong magnetic order, or give one to a crystal that really has none."], "caution": "The crystal's structure or ground state is in some doubt; see the notes after the results.", "structure": {"cell": {"a": 4.204, "c": 8.155}, "sites": [["Li", "2a", 0, 0, 0], ["Mg", "2b", 0, 0, 0.5], ["Mg", "2c", 0, 0.5, 0.25], ["Mn", "2d", 0, 0.5, 0.75], ["O", "4e", 0, 0, 0.2536], ["O", "4f", 0, 0.5, 0.5116]], "relaxed_in": "r²SCAN+U (U = 1.7 eV on Mn)", "starting_structure": "a calculated one from the Alexandria database"}, "values": {"anisotropy_constant_MJ_per_m3": null}, "ground_state": {"method": "r²SCAN+U", "program": "dft", "energy_above_hull_meV_per_atom": 44, "magnetic_order": "ferromagnetic", "kind_of_order_is_decided_in_this_method": false}, "notes_on_the_results": {"notes": ["None of the figures below is given as a value, since it is an oxide or a halide that comes out as a metal, which is often false and then spoils the anisotropy.", "Spin–orbit coupling is added to the collinear state by second variation. In r²SCAN the spin moments within atomic spheres are Mn 3.36, O1 0.03 μB. This calculation leaves out the U, so its moments and gap differ from the ground state's. The net spin moment gives μ₀M = 0.65 T.", "The spins come out lying in the plane at right angles to c. Along c they cost 0.382 meV per magnetic atom more, so K = −0.85 MJ/m³.", "Orbital moments within atomic spheres, in second variation, with the spins along c and then along a, and positive where parallel to the atom's spin: Mn −0.005 and −0.014 μB.", "The remaining notes are on the crystal's structure and ground state.", "The crystal lies 44 meV per atom above another structure of this formula, one from our own calculations in space group Cmce.", "The magnetic order is undecided, since the lowest states are too close to rank with confidence.", "The Mn ions lie on a symmetry axis and, by a rough count from the net moment, may have their d level partly filled, and no run started from a Jahn–Teller distortion that alternates from ion to ion. So r²SCAN+U could have missed a gap that needs such a distortion, or an order of the orbitals or charges.", "The crystal comes out as a metal with its U, which suits insulators: a U favours moments, and an order of charges or orbitals that would open a gap can be missed."]}, "run_times": {"this_property": ["r²SCAN single point with force-theorem magnetic anisotropy (8 atoms, 600 k-points, spin-polarised): 90 s on 4 vCPUs (Intel Xeon).", "r²SCAN single point with force-theorem magnetic anisotropy (8 atoms, 600 k-points, 4,800-point k-mesh for the non-self-consistent bands, spin-polarised): 77 s on 16 vCPUs (Intel Xeon).", "pymatgen, Ewald sums of magnetic dipoles: 1 s on 4 vCPUs (AMD EPYC).", "Together these used 27 vCPU-minutes."]}}